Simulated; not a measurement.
{"formula": "PS2", "space_group": "C2", "property": "spin–orbit splittings at the band edges", "method": {"name": "r²SCAN with spin–orbit coupling", "program": "dft", "known_error": "In our tests on 11 semiconductors with no atom heavier than tellurium, r²SCAN's split-off energies were typically 5% under the measured ones (in Carrier and Wei, arXiv:cond-mat/0403409), while its gaps are usually too narrow, and its spin splittings have had only one test against measurement (Sakano et al., arXiv:1205.3005)."}, "notes": ["The bands, and so the gap, were made self-consistent with spin–orbit coupling, with no atom moved.", "Coordinates of k are in the reciprocal axes of the conventional cell.", "The remaining notes are on the crystal's structure and ground state.", "The gap in r²SCAN+rVV10 is typically 20 to 30% too narrow, by our tests."], "values": {"r²SCAN_gap_without_the_coupling_eV": 2.05, "r²SCAN_gap_with_the_coupling_eV": 2.05, "valence_top_at": "near k = (0.96, 0.25, −0.02)", "conduction_bottom_at": "zone-boundary point k = (1, 0, −0.5)", "valence_spin_splitting_meV": 1, "conduction_spin_splitting_meV": 0, "conduction_spin_splitting_coefficient_α_eV_Å": 0.06}, "structure": {"cell": {"a": 13.718, "b": 4.229, "c": 11.312, "beta": 122.64}, "sites": [["P", "4c", 0.1393, 0, 0.4524], ["P", "4c", 0.1833, 0.8452, 0.0498], ["S", "4c", 0.0302, 0.1299, 0.9337], ["S", "4c", 0.089, 0.2831, 0.5682], ["S", "4c", 0.1748, 0.6759, 0.8668], ["S", "4c", 0.2047, 0.3332, 0.3662]], "relaxed_in": "r²SCAN+rVV10", "starting_structure": "a calculated one from the Alexandria database"}, "ground_state": {"method": "r²SCAN+rVV10", "program": "dft", "energy_above_hull_meV_per_atom": 98, "magnetic_order": "none"}, "notes_on_the_results": {"notes": ["Without the coupling, neither edge is a threefold level that lies clear of the other bands, so no split-off energy is given.", "Spins at the valence edge: the band's two branches lie 1.2 meV apart. The edge is a valley away from the k-points at which time reversal makes them meet, so it has no linear coefficient.", "Spins at the conduction edge: the band's two branches lie within 1 meV of each other. Near the zone-boundary point k = (1, 0, −0.5) they part by 2αk, with a linear coefficient α of 0.06 eV Å roughly along [1 0 −3] and next to nothing across it. The spins keep mostly to one axis, roughly along [1 0 2]. Their component along it makes up 100% of their squared length, with each direction of k weighted by its splitting squared. Rashba's pattern makes up 27% of the spins' squared length, with the same weights."]}, "run_times": {"this_property": ["r²SCAN single point, 2 runs (12 atoms): 8 s (36 k-points) and 15 s (144 k-points) on 4 vCPUs.", "r²SCAN single point with band energies (12 atoms, 36 k-points, bands at 88 k-points): 8 s on 16 vCPUs (AMD EPYC).", "r²SCAN single point with band energies (12 atoms, 36 k-points, bands at 25 k-points): 13 s on 4 vCPUs (AMD EPYC).", "r²SCAN+SOC single point with band energies (12 atoms, 36 k-points, with a search for the band edges over many further k-points): 22 s on 16 vCPUs (AMD EPYC).", "Together these used 10 vCPU-minutes."]}}